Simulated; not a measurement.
{"formula": "Na4OBr2", "space_group": "I4/mmm", "property": "Seebeck coefficient against doping and temperature", "of": {"carriers": "holes"}, "method": {"name": "Boltzmann equation at a constant relaxation time, on HSE06's bands with spin–orbit coupling, as our own script fitted them to its levels and r²SCAN's", "program": "The DFT code and BoltzTraP2 26.3.1", "known_error": "In our only tests with gaps over 1 eV in r²SCAN, on three oxides and TiCoSb, whose gaps reach 2.2 eV, it fell short of all 14 measured coefficients, typically by a third."}, "notes": ["BoltzTraP2 interpolated the bands from 74 k-points that symmetry leaves distinct, and misses further points near the edges by about 2 meV.", "Each mass is that of one parabolic band with as many holes and the same conductivity or Seebeck coefficient.", "While one sign of carrier conducts, the coefficient depends on how the relaxation time changes with energy, and not on its length. The second set of values has scattering in proportion to the density of states, which in doped crystals missed measurements by more, nearly always falling short, and sometimes had the wrong sign.", "Doping only moves the Fermi level in the static crystal's bands, which is crude at 10²¹ per cm³. Phonon drag and polarons are left out, and whether the crystal can be so doped or so heated isn't calculated.", "The remaining notes are on the crystal's structure and ground state.", "The gap in r²SCAN is typically 20 to 30% too narrow, by our tests."], "caution": "Some of these results are doubtful; see the notes after them.", "values": {"net_doping_per_cm3": [1e+18, 1e+19, 1e+20, 1e+21], "seebeck_coefficient_microvolt_per_K": {"300 K": [762, 564, 368, 185], "600 K": [837, 638, 440, 243], "900 K": [867, 668, 470, 271]}, "seebeck_coefficient_with_scattering_by_density_of_states_microvolt_per_K": {"300 K": [666, 468, 277, 129], "600 K": [786, 587, 390, 202], "900 K": [831, 632, 434, 238]}, "seebeck_coefficient_by_axis_microvolt_per_K": {"a": {"300 K": [764, 566, 370, 186], "600 K": [836, 638, 439, 242], "900 K": [865, 667, 468, 270]}, "c": {"300 K": [691, 494, 301, 155], "600 K": [868, 670, 474, 292], "900 K": [922, 723, 525, 330]}}, "conductivity_over_relaxation_time_1e18_per_ohm_m_s": {"300 K": [0.0047, 0.047, 0.46, 4.4], "600 K": [0.0038, 0.038, 0.38, 3.6], "900 K": [0.003, 0.03, 0.3, 2.9]}, "conductivity_over_relaxation_time_by_axis_1e18_per_ohm_m_s": {"a": {"300 K": [0.0069, 0.069, 0.68, 6.5], "600 K": [0.0055, 0.055, 0.55, 5.3], "900 K": [0.0044, 0.043, 0.43, 4.2]}, "c": {"300 K": [0.00037, 0.0036, 0.034, 0.23], "600 K": [0.00025, 0.0025, 0.025, 0.24], "900 K": [0.00025, 0.0025, 0.025, 0.24]}}, "fermi_level_below_the_valence_band_top_eV": {"300 K": [-0.16, -0.1, -0.04, 0.03], "600 K": [-0.38, -0.26, -0.14, -0.02], "900 K": [-0.63, -0.45, -0.27, -0.08]}, "conductivity_mass_in_electron_masses": {"300 K": [6.0, 6.0, 6.1, 6.4], "600 K": [7.5, 7.5, 7.5, 7.8], "900 K": [9.4, 9.5, 9.5, 9.8]}, "seebeck_mass_in_electron_masses": {"300 K": [8.0, 8.0, 8.1, 8.5], "600 K": [7.1, 7.1, 7.1, 6.9], "900 K": [6.0, 6.0, 6.0, 5.8]}, "highest_power_factor_over_relaxation_time_1e10_W_per_m_K2_s": {"300 K": 15, "600 K": 21, "900 K": 21}, "doping_at_that_power_factor_per_cm3": {"300 K": 1e+21, "600 K": 1e+21, "900 K": 1e+21}, "seebeck_coefficient_at_that_power_factor_microvolt_per_K": {"300 K": 185, "600 K": 243, "900 K": 271}, "gap_of_these_bands_eV": 3.43}, "structure": {"cell": {"a": 4.484, "c": 14.853}, "sites": [["Na", "4c", 0, 0.5, 0], ["Na", "4e", 0, 0, 0.1521], ["O", "2a", 0, 0, 0], ["Br", "4e", 0, 0, 0.3495]], "relaxed_in": "r²SCAN", "starting_structure": "a measured one from the Crystallography Open Database"}, "ground_state": {"method": "r²SCAN", "program": "dft", "energy_above_hull_meV_per_atom": 1, "magnetic_order": "none"}, "notes_on_the_results": {"notes": ["The holes are so heavy that they may hop rather than move in bands, which the calculation assumes.", "The bands are r²SCAN's, corrected by a fit to HSE06's own levels at 43 k-points. Near the edges the fit misses a point that is left out of it by about 1 meV, on average.", "The bands have a gap of 3.43 eV, against a gap of 2.66 eV in r²SCAN with spin–orbit coupling.", "Within 0.3 eV of their top, the valence bands have maxima at Γ (one valley), at Γ (one valley, 0.04 eV lower), at the zone-boundary point k = (0.5, 0, 0.5) (2 valleys, 0.21 eV lower) and at a point near k = (0.2, 0.2, 0) (one valley, 0.26 eV lower). Here k is in the reciprocal axes of the conventional cell. Valleys with a barrier of under 15 meV between them count as one.", "The values without an axis are for grains of all orientations side by side. It can conduct under 5% as well along c as it does at best, so the coefficient there is of little use.", "The highest power factor is sought among the dopings of 10¹⁷ to 10²¹ per cm³ that give the coefficient the carriers' own sign, and leave the Fermi level within 0.5 eV of the gap. At 300, 600 and 900 K it is still rising at one of those limits."]}, "run_times": {"this_property": ["r²SCAN+SOC single point with band energies, 2 runs (7 atoms, 75 k-points): 9 s (bands at 47 k-points) and 10 s (bands at 30 k-points) on 16 vCPUs (Intel Xeon).", "r²SCAN+SOC single point with band energies, 4 runs (7 atoms, 75 k-points): from 12 s (bands at 3 k-points) to 19 s (bands at 16 k-points) on 4 vCPUs (Intel Xeon), summing to 62 s.", "Gaussian-process model of a hybrid's correction to the bands, 3 runs: 1 s each on 4 vCPUs (AMD EPYC), summing to 3 s.", "HSE06+SOC single point with band energies, 2 runs (7 atoms, 75 k-points, light settings): 51 s (bands at 13 k-points) and 55 s (bands at 18 k-points) on 16 vCPUs (Intel Xeon).", "BoltzTraP2, band interpolation and Boltzmann transport (7 atoms, 4 bands, 74 irreducible k-points): 4 s on 4 vCPUs (AMD EPYC).", "BoltzTraP2, band interpolation and search for valleys (7 atoms, 4 bands, 74 irreducible k-points): 2 s on 4 vCPUs (AMD EPYC).", "Together these used 38 vCPU-minutes."]}}